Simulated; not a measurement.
{"formula": "K3CdCl5", "space_group": "I4/mcm", "property": "orbital make-up of the electronic states", "method": {"name": "r²SCAN+rVV10, with Löwdin's projections of the states", "program": "our DFT code", "known_error": "In our tests on 61 crystals, our DFT code and VASP agreed within 0.05 eV on a centre and 1 point on a share nine times in ten, but another choice of orbitals often changes a share by 10 to 60% of itself, and typically moves a centre by 0.1 eV, or by 0.3 for an early metal's d and 0.7 for a metal's p."}, "notes": ["Our DFT code projects the states on free atoms' orbitals, made orthogonal by Löwdin's method, and our own script averages over energy, so counts and shares are approximate.", "A shell's centre is the mean energy of the middle 80% of its filled states, over all its element's atoms, and its marks are the means around their 10% and 90% points. Its count includes its share of the bonds, so a formally empty shell has one too.", "In our tests against measurement (in arXiv:1505.05245 and arXiv:2007.11150), r²SCAN put the d states of Zn and Cd 1.6 to 3.2 eV too high.", "Energies are from the valence-band top, and states are counted down to −17 eV. A shell may have gaps between its marks, so its centre is a mean and needn't be a level. Weight in a distant band can pull a mark far out, and the centre too.", "The shares of the highest filled and the lowest empty state are means over any states that are degenerate with them. Those within 0.3 eV can differ, since a flatter band nearby can outweigh that state.", "The remaining notes are on the crystal's structure and ground state.", "The gap of a halide in r²SCAN+rVV10 is typically 25 to 35% too narrow, by our tests."], "caution": "Some of these results are doubtful; see the notes after them.", "values": {"filled_shells": {"K 3p": {"electrons_per_atom": 6.0, "centre_eV": -11.95, "lower_mark_eV": -12.2, "upper_mark_eV": -11.7}, "Cd 4d": {"electrons_per_atom": 10.0, "centre_eV": -7.33, "lower_mark_eV": -7.4, "upper_mark_eV": -6.6}, "Cl 3p": {"electrons_per_atom": 5.7, "centre_eV": -1.63, "lower_mark_eV": -3.1, "upper_mark_eV": -0.2}}, "shares_within_0.3_eV_of_the_valence_band_top_percent": {"Cl 3p": 98, "the rest": 2}, "shares_within_0.3_eV_of_the_conduction_band_bottom_percent": {"Cl 3p": 16, "the rest": 84}, "shares_of_the_highest_filled_state_percent": {"Cl 3p": 99, "the rest": 1}, "shares_of_the_lowest_empty_state_percent": {"Cl 3p": 13, "the rest": 87}}, "structure": {"cell": {"a": 8.22, "c": 14.843}, "sites": [["K", "4a", 0, 0, 0.25], ["K", "8h", 0.1545, 0.6545, 0], ["Cd", "4b", 0, 0.5, 0.25], ["Cl", "4c", 0, 0, 0], ["Cl", "16l", 0.1628, 0.6628, 0.3545]], "relaxed_in": "r²SCAN+rVV10", "starting_structure": "a calculated one from the Alexandria database"}, "ground_state": {"method": "r²SCAN+rVV10", "program": "our DFT code", "energy_above_hull_meV_per_atom": 61, "magnetic_order": "none"}, "notes_on_the_results": {"notes": ["The highest energy at which K 3p holds most of the states is −11.38 eV, and the next band begins 3.95 eV above that.", "The rest of the states lies in shells that aren't named, such as most elements' outer s, or in no orbital, as between the atoms. At the conduction-band bottom it is so large that the named shells are a poor description. Most metals' empty p shells aren't projected on, so their neighbours' counts and shares take in part of that weight."]}, "run_times": {"this_property": ["Our DFT code, r²SCAN+rVV10 single point with density of states (18 atoms, 4×4×4 k-mesh, 8×8×8 k-mesh for the density of states): 41 s on 16 vCPUs (Intel Xeon)."]}}